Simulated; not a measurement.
{"formula": "KTlFeBr5", "space_group": "C2/c", "property": "altermagnetism and spin splitting", "method": {"name": "r²SCAN+U+rVV10 (U = 2.5 eV on Fe)", "program": "dft", "known_error": "Its classing of a given order agreed with a second analysis for all 137 antiferromagnets in our tests, so it is as sure as the calculated order and structure."}, "notes": ["These values belong to the calculated collinear order, which may well not be the real one, and another order would have others.", "The values leave out spin–orbit coupling.", "The remaining notes are on the crystal's structure and ground state.", "In our tests on five chlorides and bromides, the gap in r²SCAN with a U was up to 1.5 eV too narrow.", "r²SCAN+U+rVV10 can choose the wrong magnetic order, or give one to a crystal that really has none."], "caution": "The crystal's structure or ground state is in some doubt; see the notes after the results.", "values": {"is_altermagnet": false, "largest_spin_moment_within_a_sphere_μB": 3.87}, "structure": {"cell": {"a": 10.772, "b": 15.262, "c": 7.845, "beta": 122.14}, "sites": [["K", "4c", 0.25, 0.25, 0], ["Tl", "4e", 0, 0.0888, 0.25], ["Fe", "4e", 0, 0.395, 0.25], ["Br", "4e", 0, 0.8933, 0.25], ["Br", "8f", 0.0717, 0.2967, 0.5222], ["Br", "8f", 0.1979, 0.4804, 0.3083]], "relaxed_in": "r²SCAN+U+rVV10 (U = 2.5 eV on Fe)", "starting_structure": "a calculated one from the Alexandria database"}, "ground_state": {"method": "r²SCAN+U+rVV10", "program": "dft", "energy_above_hull_meV_per_atom": 77, "magnetic_order": "antiferromagnetic"}, "notes_on_the_results": {"notes": ["In the calculated order, spins are opposed in all of the Fe–Fe pairs at 5.07 Å and in all at 6.44 Å. The real crystal's pattern can be another.", "It isn't an altermagnet, since an inversion takes one spin's atoms to the other's, which makes the two spins' bands the same at every k-point. None of the orders that were searched is one.", "The remaining notes are on the crystal's structure and ground state.", "The crystal's relaxation moved far from the starting structure."]}}